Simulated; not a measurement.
{"fragment": "SiH3SiHSiH3", "formula": "Si3H7", "covered_by": "Me-amd*, 4 in the cell, or 2.7 a nm²", "abbreviations": {"Me-amd": "N,N'-dimethylacetamidinate, C4H9N2"}, "face": "CoSi₂(111)", "about": "Part of a network of reactions for the thermal atomic layer deposition of CoSi2 on itself. The slab was cut from the crystal at rev-vdW-DF2's lattice (a = 5.349 Å), and is 10.7 Å thick, with its lowest 50% of atoms held and Si outermost. In rev-vdW-DF2 it had the lowest surface energy of 18 endings of 9 low-index faces that aren't polar, each in its smallest cell, at chemical potentials midway between those of the film's equilibria with its two neighbouring solids. In rev-vdW-DF2's tests of this slab with Cl, CO and an adatom, a finer k-mesh than the energies' moved an energy of adsorption by up to 0.02 eV (1.6%), a wider cell (where the site was the same) by 0.01 eV (1.2%), and more held layers by 0.09 eV (7.5%), where the percentages are of those energies' mean size.", "method": "Plane-wave PAW DFT in our DFT code. rev-vdW-DF2 made the structures and vibrations, from starts that learned potentials proposed, and r²SCAN+rVV10, optB88-vdW and RPBE are single points on those structures. optB88-vdW is close kin to rev-vdW-DF2, so their agreement shows little. RPBE has no dispersion, so it binds large fragments too weakly, to the slab and to each other. A star marks what is adsorbed. Energies are electronic, with no zero-point energy unless they say so. PET-MAD ran with D3 dispersion. The slab is Co48Si96, with its lowest 72 atoms held, in a cell of 1.49 nm² by 30 Å, with a dipole correction. Its k-mesh is 2×2 shifted for structures and 3×3 shifted for energies, which are extrapolated from a Gaussian smearing of 0.2 eV. Each energy had a search for lower electronic states. rev-vdW-DF2's also tested for a magnet, and the other methods have spin only where it found one. In a bond or a structure the slab's atoms are marked (s) and the layer's (l), and z is from the slab's highest atom under the layer alone. Atoms count as bonded within 1.22 times the sum of their covalent radii plus 0.1 Å, and hollows of different stacking aren't told apart. Wavenumbers are with the slab held still, so by the reduced mass the stretch of a bond to one of its atoms is too low, by up to about half where that atom is much the lighter. The layer is held still too, so the stretch of a heavy atom's bond to one of its light atoms can be several times too low. The layer's copies are spectators, and whatever the equation names is added to them. Every structure has that same count, which stay whole on the slab but are arranged anew, and its energy is taken against the layer alone, as its own search arranged it, which needn't be the lowest way. What is added can squeeze the spectators into the rest of a small cell, which can cost more than on a wide face at this coverage. Only a metal atom that is added, bare or in a complex, may bond to spectators, and not if one of its ligands is their like. Any other bond to one counts as another species, and so as another step. Whether such a layer would form, or last at a process's temperature, isn't tested here.", "the_layer_alone_in_rev-vdW-DF2": {"copies_by_their_bonds": {"N to 1 Co; N to 1 Si": 3, "N to 1 Co and 1 Si; N to 1 Si": 1}}, "known_errors": ["Against 9 binding energies of H, O and small molecules on Ru, Rh and Ir, derived from measurements, the mean absolute error was 0.33 eV (29% of the mean size) in rev-vdW-DF2, 0.49 (43%) in r²SCAN+rVV10, 0.33 (29%) in optB88-vdW and 0.29 (25%) in RPBE. In rev-vdW-DF2, all of them were too strong. RPBE's error is mostly that of NH₃ and two alkanes, which it binds too weakly or not at all. In rev-vdW-DF2, 7 differences between them of over 0.2 eV (0.61 on average) were 25% off, and 100% had the right sign. So rev-vdW-DF2 missed our pass mark (0.2 eV and 25%, with differences under 50% off and 85% right in sign). Trends between faces are barely tested. No measured case had a halogen, a precursor or a large ligand, or was on Mo or a compound.", "That check is of clean faces. Among spectators only two values were checked, water's binding among O on Ru and CO's barrier to burning among O on Rh (with 0.44 of a layer, against the measured 0.5), and the mean absolute error was 0.18 eV (20% of the mean size) in rev-vdW-DF2, 0.33 (37%) in r²SCAN+rVV10, 0.18 (21%) in optB88-vdW and 0.27 (30%) in RPBE. These are too few for a pass.", "A lower arrangement may exist. A fragment that is no step's reactant has seldom had such a start.", "Of 161 random states and tops on covered faces, a search twice as long from another seed found one lower by over 0.1 eV for 29 (18%), by 1.12 eV at most, and only a higher one for 25. It found one for 1 of the 2 that had none.", "In 14 random cases with no spin in the narrower cells, VASP's r²SCAN+rVV10 gave the saddles' heights over their two ends within 0.008 eV of this program's on average (1.0% of their mean size), and 0.04 eV at worst."], "search": "The learned potential PET-MAD relaxed 68 starts, and then 48 changes to the lowest. Some were set aside, as it broke up (11 starts). Another learned potential relaxed the lowest again. DFT relaxed 4 of the proposed structures.", "reaction": "3 SiH4(g) → SiH3SiHSiH3* + 2.5 H2(g)", "its_energy_eV": {"covered": {"rev-vdW-DF2": -0.43, "r²SCAN+rVV10": -0.67, "optB88-vdW": -0.38, "RPBE": 1.72, "range": "2.39 eV, 299% of their mean size (0.29 eV without RPBE)", "signs": "differ, but only by RPBE's"}, "clean": {"rev-vdW-DF2": -1.52, "r²SCAN+rVV10": -1.9, "optB88-vdW": -1.25, "RPBE": -0.5}}, "rise_from_the_clean_face_eV": {"rev-vdW-DF2": 1.09, "r²SCAN+rVV10": 1.23, "optB88-vdW": 0.87, "RPBE": 2.22, "range": "1.35 eV, 100% of their mean size (0.36 eV without RPBE)", "signs": "agree"}, "in_rev-vdW-DF2": {"bonded": "Si to 1 Co and 2 Si", "bonded_on_the_clean_face": "Si to 1 Co and 1 Si (×2); H to 1 Co and 1 Si", "bonds_to_the_slab_Å": {"Si5–Co(s)": [2.33], "Si5–Si(s)": [2.71, 2.87]}, "own_bonds_Å": {"Si1–H2": 1.5, "Si1–H3": 1.51, "Si1–H4": 1.49, "Si1–Si5": 2.37, "Si5–H6": 1.54, "Si5–Si7": 2.4, "Si7–H8": 1.5, "Si7–H9": 1.5, "Si7–H10": 1.5}, "bader_charge_e": -0.26, "bader_charges_e": {"Si1": 1.77, "Si5": 0.78, "Si7": 1.79}, "work_function_eV": {"the_layer_alone": 2.35, "with_it": 2.96}, "wavenumbers_cm-1": "72 107 122 129 136 182 190 279 318 363 408 445 468 495 540 634 682 827 858 911 931 935 945 1843 2050 2100 2104 2111 2130 2147", "to_the_nearest_spectators_Å": ["H10–H(l) 2.15", "Si5–H(l) 2.66", "Si1–H(l) 2.93"], "structure_Å": "Si1 0.00 0.00 3.08; H2 1.37 0.23 3.64; H3 -0.86 -0.26 4.30; H4 -0.47 1.30 2.51; Si5 -0.08 -1.99 1.81; H6 -1.58 -2.17 2.15; Si7 0.59 -3.09 3.84; H8 -0.61 -3.29 4.71; H9 1.53 -2.25 4.65; H10 1.26 -4.42 3.73; Co(s) 0.34 -2.42 -0.44; Si(s) -1.89 -2.47 -0.15; Si(s) 1.49 -0.51 -0.07; H(l) 0.51 -6.19 2.75; H(l) -0.83 -4.55 1.93; H(l) -2.75 0.88 2.56"}, "notes": ["Some of the clean face's values are from a cell of another width."], "doubts": ["Some of these results are doubtful; see the notes after them."], "notes_on_the_results": {"doubts": ["SiH3SiHSiH3* on the clean face is 0.40 eV higher in rev-vdW-DF2 in the lowest pose found with no bond past the usual limit.", "In rev-vdW-DF2 1 of 6 starts of SiH3SiHSiH3* on the clean face didn't stay as they were. The lowest of those became SiH3SiHSiH2* + H*, 0.01 eV below the given state, which may be short-lived."]}, "run_times": ["a search for a fragment's layers with the learned potential PET-MAD (249 atoms): 7,604 s on 16 vCPUs (AMD EPYC).", "anneals by molecular dynamics, and relaxations with a learned potential, and not DFT (204 atoms): 134 s on one shared H100.", "relaxations with a learned potential, and not DFT, 2 runs (204 to 214 atoms): 2 to 3 s each on one shared H100.", "rev-vdW-DF2 relaxation of a slab in our DFT code, 8 runs (204 to 214 atoms): 276 to 1,544 s each on 16 vCPUs (AMD EPYC, Intel Xeon).", "rev-vdW-DF2 single point on a slab in our DFT code, with a search for lower electronic states, 2 runs (204 to 214 atoms): 492 to 864 s each on 32 vCPUs (Intel Xeon).", "a search for a fragment's poses with the learned potential PET-MAD (154 atoms): 674 s on 16 vCPUs (AMD EPYC).", "a search for a fragment's poses among spectators with the learned potential PET-MAD (214 atoms): 1,551 s on 16 vCPUs (AMD EPYC).", "r²SCAN+rVV10 single point on a slab in our DFT code, with a search for lower electronic states, 2 runs (204 to 214 atoms): 206 to 687 s each on 32 vCPUs (AMD EPYC, Intel Xeon).", "optB88-vdW single point on a slab in our DFT code, with a search for lower electronic states, 2 runs (204 to 214 atoms): 67 to 76 s each on 32 vCPUs (AMD EPYC).", "RPBE single point on a slab in our DFT code, with a search for lower electronic states, 2 runs (204 to 214 atoms): 142 to 231 s each on 32 vCPUs (Intel Xeon).", "rev-vdW-DF2 single point on a slab in our DFT code, with a search for lower electronic states (204 atoms): 116 s on 16 vCPUs (Intel Xeon).", "rev-vdW-DF2 force constants of an adsorbate by finite differences in our DFT code, 2 runs (214 atoms): 751 to 1,785 s each on 16 vCPUs (AMD EPYC, Intel Xeon)."]}